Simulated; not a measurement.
{"formula": "C12H20CoN2O12", "space_group": "P-1", "property": "effective masses", "method": {"name": "r²SCAN+U+rVV10 without spin–orbit coupling or phonons, as the bare bands' conductivity masses, averaged over each edge's carriers at 300 K", "program": "The DFT code and BoltzTraP2 26.3.1"}, "notes": ["A carrier's mass is the harmonic mean over directions.", "The distance to the next band is the least at one k-point, among the states within 0.1 eV of the edge.", "The moments are held in their order, which a real crystal may have lost at 300 K. Another order, even of nearly the same energy, can halve or double a heavy mass.", "Values are capped at 50 mₑ. A heavier mass is only rough, and the interpolation's noise can make it far too light.", "These masses can depend strongly on the U, and with the same U two codes differed by a quarter in one of our tests. Real carriers in such a crystal may hop as small polarons, which are left out.", "The remaining notes are on the crystal's structure and ground state.", "In our tests on oxides, the gap in r²SCAN with a U missed measured ones by 0.5 eV on average, and was about as often too wide as too narrow.", "r²SCAN+U+rVV10 can choose the wrong magnetic order, or give one to a crystal that really has none.", "With a U, an order of the d orbitals can distort a crystal far more than it really does."], "caution": "Some of these results are doubtful; see the notes after them.", "structure": {"cell": {"a": 7.256, "b": 7.52, "c": 7.802, "alpha": 100.21, "beta": 102.99, "gamma": 94.92}, "sites": [["N", "2i", 0.381, 0.2946, 0.7703], ["H", "2i", 0.0428, 0.926, 0.3321], ["H", "2i", 0.0678, 0.3737, 0.1105], ["H", "2i", 0.0821, 0.6786, 0.0816], ["H", "2i", 0.084, 0.9135, 0.6579], ["H", "2i", 0.2199, 0.696, 0.7679], ["H", "2i", 0.2952, 0.2911, 0.3318], ["H", "2i", 0.3292, 0.4871, 0.972], ["H", "2i", 0.3516, 0.1173, 0.0292], ["H", "2i", 0.3738, 0.9544, 0.1281], ["H", "2i", 0.4083, 0.1029, 0.5572], ["Co", "1a", 0, 0, 0], ["C", "2i", 0.1936, 0.6382, 0.4036], ["C", "2i", 0.2511, 0.5139, 0.531], ["C", "2i", 0.2596, 0.5667, 0.713], ["C", "2i", 0.3014, 0.343, 0.4717], ["C", "2i", 0.3205, 0.4545, 0.8298], ["C", "2i", 0.3656, 0.2359, 0.5924], ["O", "2i", 0.0168, 0.727, 0.9766], ["O", "2i", 0.0352, 0.9997, 0.7404], ["O", "2i", 0.1587, 0.7941, 0.4664], ["O", "2i", 0.1873, 0.5787, 0.2399], ["O", "2i", 0.2981, 0.0549, 0.1119], ["O", "2i", 0.4582, 0.1998, 0.8849]], "relaxed_in": "r²SCAN+U+rVV10 (U = 2.3 eV on Co)", "starting_structure": "a measured one from the Crystallography Open Database"}, "values": {"electron_mass_mₑ": 4.2, "electron_masses_by_direction_mₑ": {"at 21° from [101]": 2.5, "at 18° from [10−1]": 4.3, "at 9° from the normal to the ac plane": 15}, "electron_density_of_states_mass_mₑ": 4.2, "effective_density_of_conduction_states_at_300_K_per_cm3": 2.1e+20, "distance_to_the_next_conduction_band_of_its_spin_eV": 0.0, "hole_mass_mₑ": "over 50", "hole_masses_by_direction_mₑ": {"along [011]": "over 50", "at 18° from [1−11]": "over 50", "at 14° from [11−1]": "over 50"}, "hole_density_of_states_mass_mₑ": 19, "effective_density_of_valence_states_at_300_K_per_cm3": 2.1e+21, "distance_to_the_next_valence_band_of_its_spin_eV": 0.31}, "ground_state": {"method": "r²SCAN+U+rVV10", "program": "dft", "energy_above_hull_meV_per_atom": 198, "magnetic_order": "antiferromagnetic", "kind_of_order_is_decided_in_this_method": false}, "notes_on_the_results": {"notes": ["Holes: 290 mₑ along [011], 1600 at 18° from [1−11] and 20000 at 14° from [11−1], with a harmonic mean of 740. Their density-of-states mass, with all bands and valleys, is 18.8 mₑ. At the edge's own wavevector, the next band of its spin lies 0.34 eV lower. Among the states within 0.1 eV of the edge, that vertical distance falls to about 0.31 eV.", "The magnetic cell is twice as large as the crystal's primitive cell. That folds the bands, so the next band can be the same one, brought from another wavevector.", "The remaining notes are on the crystal's structure and ground state.", "Its volume ends 6% smaller than in the measured structure from which it began. The calculation leaves out thermal and zero-point expansion.", "The crystal's relaxation began in space group C2/m with 47 atoms in the primitive cell, and didn't keep that symmetry.", "The magnetic order is undecided, since the orders that were compared may have ended in different structures or states."], "on_the_method": {"known_error": "We have no test on magnets or on crystals of molecules or on bands as narrow as its electrons' and holes', whose masses depend strongly on the functional and the U, and whose real carriers often hop as small polarons."}}, "run_times": {"this_property": ["r²SCAN+U+rVV10 single point with band energies, 6 runs (94 atoms, 48 k-points, spin-polarised): from 32 s (bands at 1 k-point) to 5.9 min (bands at 267 k-points) on 16 vCPUs, summing to 19 min.", "BoltzTraP2, band interpolation and Boltzmann transport (94 atoms, 12 bands, 567 irreducible k-points): 5 s on 4 vCPUs (Intel Xeon).", "Together these used 5.0 vCPU-hours."]}}